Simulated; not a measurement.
{"formula": "SrMgUO5", "space_group": "C2/c", "property": "spin–orbit splittings at the band edges", "method": {"name": "r²SCAN with spin–orbit coupling", "program": "dft", "known_error": "In our tests on 11 semiconductors with no atom heavier than tellurium, r²SCAN's split-off energies were typically 5% under the measured ones (in Carrier and Wei, arXiv:cond-mat/0403409), while its gaps are usually too narrow, and its spin splittings have had only one test against measurement (Sakano et al., arXiv:1205.3005)."}, "notes": ["The bands, and so the gap, were made self-consistent with spin–orbit coupling, with no atom moved.", "The crystal has an inversion, which with time reversal keeps every level twofold, so no band's spins are split.", "Coordinates of k are in the reciprocal axes of the conventional cell.", "The remaining notes are on the crystal's structure and ground state.", "Where empty 5f levels set the gap, that in r²SCAN can be far narrower than a hybrid functional's, and we haven't tested it against measurement.", "With spin–orbit coupling a gap in r²SCAN is usually too narrow, so it needn't be nearer the real one than the gap without."], "values": {"r²SCAN_gap_without_the_coupling_eV": 2.36, "r²SCAN_gap_with_the_coupling_eV": 2.06, "valence_top_at": "zone-boundary point k = (0, 1, 0)", "conduction_bottom_at": "zone-boundary point k = (0, 1, 0)", "valence_spin_splitting_meV": 0, "valence_spin_splitting_coefficient_α_eV_Å": 0, "conduction_spin_splitting_meV": 0, "conduction_spin_splitting_coefficient_α_eV_Å": 0}, "structure": {"cell": {"a": 7.145, "b": 9.673, "c": 7.989, "beta": 115.26}, "sites": [["Sr", "4e", 0, 0.3306, 0.25], ["Mg", "4e", 0, 0.6873, 0.25], ["U", "4a", 0, 0, 0], ["O", "4e", 0, 0.0768, 0.25], ["O", "8f", 0.0989, 0.1984, 0.6019], ["O", "8f", 0.1985, 0.4492, 0.9097]], "relaxed_in": "r²SCAN", "starting_structure": "a calculated one from the Alexandria database"}, "ground_state": {"method": "r²SCAN", "program": "dft", "energy_above_hull_meV_per_atom": 79, "magnetic_order": "none"}, "notes_on_the_results": {"notes": ["Without the coupling, the valence edge at the zone-boundary point k = (0, 1, 0) has three levels within 432 meV. With it, the second pair of levels there lies 275 meV lower than the first, and the third 664 meV lower. The closest fit to one threefold level has a split-off energy of 438 meV. That doesn't count as a value, since levels so far apart may be unrelated, and fit by chance.", "Without the coupling, the conduction edge isn't a threefold level that lies clear of the other bands, so it gets no split-off energy."]}, "run_times": {"this_property": ["r²SCAN+SOC single point with band energies (16 atoms, 45 k-points, with a search for the band edges over many further k-points): 32 s on 16 vCPUs (Intel Xeon)."]}}